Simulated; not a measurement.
{"formula": "Hf2Ta3Ir", "space_group": "P6_3/mmc", "property": "electric field gradients and quadrupole couplings", "method": {"name": "r²SCAN", "program": "dft", "known_error": "These runs use's own PAW data, which differ from the ground state's."}, "notes": ["The gradients are for atoms at rest. Vzz is the tensor's principal value of largest size. A coupling is the size of eQVzz/h, for the isotope's tabulated quadrupole moment Q (Stone, IAEA, INDC(NDS)-0833, 2021).", "Spin–orbit coupling is left out, which can move the gradients at and beside Hf, Ta and Ir. In our tests it moved some heavy elements' by next to nothing, and Bi's in Bi₂Se₃ by over half."], "caution": "Some of these results are doubtful; see the notes after them.", "values": {"sites": {"Hf": {"Vzz_1e21_V_per_m2": -11.9, "asymmetry": 0.0, "isotope": "177Hf", "quadrupole_coupling_size_MHz": 970, "highest_NQR_line_MHz": 208}, "Ta": {"Vzz_1e21_V_per_m2": 9.01, "asymmetry": 0.81, "isotope": "181Ta", "quadrupole_coupling_size_MHz": 691, "highest_NQR_line_MHz": 138}, "Ir": {"Vzz_1e21_V_per_m2": -9.34, "asymmetry": 0.0, "Vzz_axis": "along c", "isotope": "191Ir", "quadrupole_coupling_size_MHz": 184, "highest_NQR_line_MHz": 92.1}}}, "structure": {"cell": {"a": 5.529, "c": 8.601}, "sites": [["Hf", "4f", "1/3", "2/3", 0.0594], ["Ta", "6h", 0.831, 0.662, 0.25], ["Ir", "2a", 0, 0, 0]], "relaxed_in": "r²SCAN", "starting_structure": "a guess, made by putting other elements into another crystal's structure, and relaxing or resizing it with learned potentials"}, "ground_state": {"method": "r²SCAN", "program": "dft", "energy_above_hull_meV_per_atom": 0, "magnetic_order": "none"}, "notes_on_the_results": {"notes": ["By Löwdin's projections in the DFT code, Ir's d orbitals hold 7.84 electrons, and dxy + dx²−y² − (dxz + dyz)/2 − dz² is −0.01, with z along the axis of Vzz. These counts move charge from anions to cations, so they compare only between sites with like neighbours, and to about 0.03 electron. A positive imbalance makes Vzz more positive, but uneven p orbitals, which aren't counted, often outweigh it.", "The gradient at Ir is less sure than the known error says.", "At Hf and Ta, a coarser mesh of k-points may change the gradient by up to a quarter, or by 0.04 × 10²¹ V/m² where it is small.", "Where the asymmetry is near 1, Vzz's sign and axis say little."]}, "run_times": {"this_property": ["r²SCAN single point with electric field gradients (12 atoms, 1,152 k-points): 2.9 min on 4 vCPUs (Intel Xeon).", "r²SCAN single point with electric field gradients on a coarser k-mesh as a check (12 atoms, 486 k-points): 2.2 min on 4 vCPUs (Intel Xeon).", "r²SCAN single point (12 atoms, 486 k-points): 33 s on 4 vCPUs (AMD EPYC).", "Together these used 23 vCPU-minutes."]}}